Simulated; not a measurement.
{"material": "amorphous B₀.₅Si₀.₅O₁.₀₇N₀.₄₆ on Ge", "family": "amorphous insulators on silicon, germanium and other cubic channels", "design": {"channel": "Ge", "host": "B", "guest": "Si", "share": 0.5, "nitrogen": 0.3}, "what": "one periodic stack of amorphous B₀.₅Si₀.₅O₁.₀₇N₀.₄₆ and Ge(001), with two interfaces", "formula": "B32Ge88N34O77Si32", "method": "A stack is periodic, with two abrupt interfaces on Ge(001), and has no native oxide, interlayer, hydrogen or fixed charge. The insulator has just enough extra anions to take the electrons of the faces' cut bonds. The insulator was melted and quenched between the faces by the learned potential PET-MAD, with every mass set to 25 u, under restraints that keep the channel whole, its back bonds free of anions, the anions apart and the film unpolarised. Then r²SCAN relaxed it for up to about eight steps at one k-point, with the channel's inner planes held, and lined up the two sides by the potentials at their atoms. The insulator's edges are medians over 6 cells of the glass alone, which PET-MAD quenched and r²SCAN relaxed. They are from PBE0 with 1/ε∞ of exact exchange, in one snapshot of PET-MAD's zero-point and 300 K vibrations. The channel's edges are HSE06's at r²SCAN's lattice, with the valence edge raised as spin–orbit coupling raises r²SCAN's. The code is our DFT code, but for the channel's lattice and spin–orbit shift and the glass's ε∞, which are VASP's.", "check_against_measurements": {"summary": "This method failed its check, against internal photoemission from one group on 12 channels and photoemission from seven groups on silicon. Between channels, a change in the insulator's conduction edge over the channel's valence edge was 0.68 eV off (root mean square), where 0.5 was allowed and predicting no change gives 0.70. A change of insulator was 0.69 eV off for electrons, against 0.64, and 0.87 for holes, against 0.92. Without silica, both were about twice as far off as predicting no change. Against internal photoemission, the conduction edges of insulators other than silica lay 0.5 eV too low on silicon, on average, and 0.5 eV too high on germanium. Barriers for holes were 0.7 eV too high on average, and Al₂O₃'s and HfO₂'s on silicon 0.9 to 2.3 eV too high. Nine of the alloy channels weren't compared, SiGe among them. The channel's gap, which the barrier for electrons subtracts, is unchecked, as are the density, the permittivity and the bonds.", "properties": {}}, "caveats": ["The potential feels no long-range field, and it sets where the ions near the interface end up, and so the interface's dipole. Melting eight pairs again in r²SCAN moved their mean barriers by up to 0.7 eV, and the standard errors leave that out.", "A stack has a gap if r²SCAN gives it over 0.3 eV at its one k-point. The others are averaged in, and the mean is unsound if they are the majority.", "By our own rule, a cell is partly crystallised if its cations' strongest Bragg peak is over half a perfect crystal's. Glassy ones have 0.15 to 0.4 of it, and some lie between.", "The hybrid's gaps of these glasses can miss those of real films by about 2 eV either way. Silica's is 9.9 eV against a measured 8.9 (Afanas'ev and Stesmans, 2000)."], "this_stack": {"electron_barrier_ev": null, "hole_barrier_ev": null, "r2scan_gap_at_one_k_point_ev": 0.008}, "mean_of_all_stacks": {"electron_barrier_ev": null, "hole_barrier_ev": null, "percent_with_a_gap": 0.0}, "partly_crystallised": false, "strongest_bragg_peak_of_the_cations": 0.141, "mean_atom_of_the_channel_faces": {"bonds_to_insulator_anions": 1.75, "bonds_to_insulator_cations": 0.062, "bonds_along_the_face": 0.25, "share_with_under_four_bonds": 0.125}, "largest_force_left_ev_angstrom": 0.092, "quench_ps": 13.8, "structure_from_learned_potential": {"lattice_angstrom": [[11.361, 0.0, 0.0], [0.0, 11.361, 0.0], [0.0, 0.0, 34.194]], "sites_fractional": [["Ge", 0.9866, 0.9986, 0.4119], ["Ge", 0.2917, 0.2828, 0.41], ["Ge", 0.9894, 0.4335, 0.4361], ["Ge", 0.267, 0.7846, 0.3994], ["Ge", 0.5284, 0.9285, 0.4182], ["Ge", 0.6774, 0.1777, 0.4114], ["Ge", 0.4507, 0.4489, 0.4137], ["Ge", 0.7969, 0.7744, 0.405], ["Ge", 0.12, 0.3755, 0.3775], ["Ge", 0.4072, 0.1372, 0.3739], ["Ge", 0.1196, 0.8932, 0.3648], ["Ge", 0.37, 0.612, 0.3736], ["Ge", 0.6252, 0.3726, 0.3786], ["Ge", 0.8616, 0.1285, 0.3724], ["Ge", 0.6368, 0.8481, 0.3647], ["Ge", 0.9116, 0.6046, 0.3831], ["Ge", 0.9987, 0.2508, 0.3333], ["Ge", 0.2637, 0.0154, 0.3318], ["Ge", 0.9964, 0.7472, 0.3327], ["Ge", 0.2416, 0.4948, 0.3322], ["Ge", 0.5123, 0.2619, 0.3294], ["Ge", 0.7497, 0.9981, 0.3297], ["Ge", 0.4925, 0.7354, 0.3301], ["Ge", 0.7595, 0.5046, 0.3379], ["Ge", 0.125, 0.125, 0.2907], ["Ge", 0.375, 0.375, 0.2907], ["Ge", 0.125, 0.625, 0.2907], ["Ge", 0.375, 0.875, 0.2907], ["Ge", 0.625, 0.125, 0.2907], ["Ge", 0.875, 0.375, 0.2907], ["Ge", 0.625, 0.625, 0.2907], ["Ge", 0.875, 0.875, 0.2907], ["Ge", 0.0, 0.0, 0.2492], ["Ge", 0.25, 0.25, 0.2492], ["Ge", 0.0, 0.5, 0.2492], ["Ge", 0.25, 0.75, 0.2492], ["Ge", 0.5, 0.0, 0.2492], ["Ge", 0.75, 0.25, 0.2492], ["Ge", 0.5, 0.5, 0.2492], ["Ge", 0.75, 0.75, 0.2492], ["Ge", 0.125, 0.375, 0.2077], ["Ge", 0.375, 0.125, 0.2077], ["Ge", 0.125, 0.875, 0.2077], ["Ge", 0.375, 0.625, 0.2077], ["Ge", 0.625, 0.375, 0.2077], ["Ge", 0.875, 0.125, 0.2077], ["Ge", 0.625, 0.875, 0.2077], ["Ge", 0.875, 0.625, 0.2077], ["Ge", 0.0, 0.25, 0.1661], ["Ge", 0.25, 0.0, 0.1661], ["Ge", 0.0, 0.75, 0.1661], ["Ge", 0.25, 0.5, 0.1661], ["Ge", 0.5, 0.25, 0.1661], ["Ge", 0.75, 0.0, 0.1661], ["Ge", 0.5, 0.75, 0.1661], ["Ge", 0.75, 0.5, 0.1661], ["Ge", 0.125, 0.125, 0.1246], ["Ge", 0.375, 0.375, 0.1246], ["Ge", 0.125, 0.625, 0.1246], ["Ge", 0.375, 0.875, 0.1246], ["Ge", 0.625, 0.125, 0.1246], ["Ge", 0.875, 0.375, 0.1246], ["Ge", 0.625, 0.625, 0.1246], ["Ge", 0.875, 0.875, 0.1246], ["Ge", 0.9976, 0.0069, 0.0838], ["Ge", 0.2575, 0.2418, 0.0824], ["Ge", 0.0046, 0.5018, 0.0839], ["Ge", 0.2507, 0.7484, 0.0812], ["Ge", 0.504, 0.9965, 0.0791], ["Ge", 0.7512, 0.2492, 0.0808], ["Ge", 0.501, 0.5064, 0.0813], ["Ge", 0.7454, 0.7495, 0.0831], ["Ge", 0.1439, 0.3845, 0.0456], ["Ge", 0.3824, 0.1229, 0.0362], ["Ge", 0.1153, 0.8762, 0.0437], ["Ge", 0.3906, 0.6441, 0.0374], ["Ge", 0.6234, 0.3758, 0.0407], ["Ge", 0.8919, 0.1376, 0.0378], ["Ge", 0.6323, 0.8691, 0.0356], ["Ge", 0.8777, 0.6297, 0.0446], ["Ge", 0.0118, 0.3018, 0.9967], ["Ge", 0.2222, 0.0095, 0.0006], ["Ge", 0.9545, 0.7899, 0.0038], ["Ge", 0.2931, 0.4826, 0.003], ["Ge", 0.5046, 0.2574, 0.9916], ["Ge", 0.8054, 0.9629, 0.0031], ["Ge", 0.5044, 0.7697, 0.983], ["Ge", 0.7772, 0.4867, 0.0031], ["B", 0.9006, 0.0101, 0.7608], ["Si", 0.8766, 0.9835, 0.6076], ["O", 0.5806, 0.6834, 0.4642], ["O", 0.422, 0.7507, 0.7058], ["Si", 0.0725, 0.6403, 0.7937], ["O", 0.4344, 0.9048, 0.9652], ["B", 0.0847, 0.8245, 0.6042], ["N", 0.2149, 0.0612, 0.6311], ["N", 0.2604, 0.2454, 0.7164], ["O", 0.6002, 0.6636, 0.5943], ["O", 0.2114, 0.9229, 0.9576], ["B", 0.2517, 0.1318, 0.7337], ["B", 0.1207, 0.3625, 0.5892], ["Si", 0.9852, 0.0535, 0.8316], ["O", 0.2409, 0.1363, 0.8457], ["O", 0.1904, 0.5291, 0.9652], ["O", 0.1406, 0.1726, 0.5177], ["N", 0.7933, 0.2088, 0.5278], ["Si", 0.3467, 0.6665, 0.5256], ["O", 0.5073, 0.4249, 0.9153], ["O", 0.7685, 0.0099, 0.9544], ["O", 0.6462, 0.1556, 0.9084], ["N", 0.9968, 0.6024, 0.6875], ["N", 0.7813, 0.6191, 0.7196], ["B", 0.0941, 0.0251, 0.6377], ["N", 0.4825, 0.5989, 0.5208], ["N", 0.1185, 0.7591, 0.8201], ["N", 0.4034, 0.6724, 0.6406], ["B", 0.4262, 0.6943, 0.9117], ["O", 0.1875, 0.3363, 0.8377], ["N", 0.03, 0.9351, 0.615], ["B", 0.3573, 0.6872, 0.68], ["O", 0.597, 0.6839, 0.7474], ["Si", 0.3281, 0.8918, 0.9328], ["N", 0.6262, 0.8913, 0.46], ["N", 0.8014, 0.087, 0.7731], ["Si", 0.1579, 0.4722, 0.8477], ["O", 0.875, 0.4292, 0.6549], ["Si", 0.5356, 0.594, 0.6317], ["O", 0.1506, 0.6206, 0.7548], ["Si", 0.3798, 0.9753, 0.7747], ["N", 0.596, 0.2417, 0.6413], ["O", 0.8661, 0.7689, 0.679], ["Si", 0.344, 0.7775, 0.6101], ["Si", 0.9062, 0.0683, 0.6849], ["O", 0.2373, 0.1672, 0.9197], ["B", 0.5291, 0.3793, 0.8051], ["O", 0.451, 0.0697, 0.6683], ["O", 0.6626, 0.2037, 0.9838], ["Si", 0.319, 0.1142, 0.885], ["N", 0.0055, 0.9921, 0.7853], ["B", 0.2466, 0.1568, 0.6052], ["O", 0.0574, 0.0762, 0.451], ["O", 0.2692, 0.5563, 0.8367], ["O", 0.0206, 0.7395, 0.5849], ["O", 0.2016, 0.7958, 0.6115], ["O", 0.8446, 0.7228, 0.5341], ["Si", 0.0195, 0.8166, 0.8525], ["O", 0.01, 0.5841, 0.5269], ["N", 0.8885, 0.3931, 0.9784], ["B", 0.1567, 0.2207, 0.84], ["B", 0.84, 0.2136, 0.5672], ["O", 0.9821, 0.7169, 0.9594], ["Si", 0.9012, 0.4303, 0.6072], ["O", 0.1794, 0.7987, 0.444], ["O", 0.1484, 0.0778, 0.7449], ["N", 0.5358, 0.089, 0.406], ["O", 0.0419, 0.9562, 0.8607], ["O", 0.3021, 0.4054, 0.9128], ["O", 0.1061, 0.4841, 0.892], ["B", 0.7635, 0.094, 0.8137], ["O", 0.9432, 0.6736, 0.7776], ["O", 0.4924, 0.2648, 0.802], ["O", 0.2369, 0.5808, 0.5216], ["N", 0.1179, 0.3818, 0.5451], ["Si", 0.0129, 0.4617, 0.6666], ["O", 0.7221, 0.5661, 0.9623], ["O", 0.8481, 0.3283, 0.5818], ["B", 0.7191, 0.6833, 0.7497], ["Si", 0.7499, 0.174, 0.7348], ["Si", 0.286, 0.8705, 0.4664], ["N", 0.5197, 0.4538, 0.6218], ["N", 0.054, 0.4274, 0.6174], ["O", 0.759, 0.7539, 0.7799], ["O", 0.6324, 0.6188, 0.6668], ["O", 0.7103, 0.3002, 0.7513], ["Si", 0.5314, 0.515, 0.8784], ["B", 0.1322, 0.989, 0.772], ["O", 0.4393, 0.0393, 0.8116], ["O", 0.6649, 0.5623, 0.8837], ["B", 0.6826, 0.5614, 0.6976], ["N", 0.1026, 0.3081, 0.9498], ["N", 0.7346, 0.1166, 0.4597], ["Si", 0.1734, 0.1126, 0.4766], ["O", 0.6446, 0.1129, 0.7099], ["O", 0.6525, 0.1209, 0.8252], ["O", 0.5011, 0.4876, 0.4611], ["O", 0.0339, 0.091, 0.665], ["B", 0.6398, 0.395, 0.7437], ["N", 0.4351, 0.6306, 0.8746], ["N", 0.6264, 0.7925, 0.5267], ["O", 0.1339, 0.1277, 0.9808], ["O", 0.4667, 0.1887, 0.9448], ["Si", 0.7574, 0.9654, 0.465], ["N", 0.4582, 0.1672, 0.8755], ["Si", 0.5472, 0.1716, 0.6804], ["B", 0.6077, 0.787, 0.4845], ["B", 0.8492, 0.3425, 0.9414], ["O", 0.1098, 0.472, 0.4685], ["O", 0.8465, 0.0682, 0.8415], ["B", 0.525, 0.5867, 0.4821], ["O", 0.6443, 0.4538, 0.7088], ["O", 0.0569, 0.5195, 0.8181], ["O", 0.4833, 0.2656, 0.7109], ["O", 0.2543, 0.2081, 0.4539], ["O", 0.7946, 0.8867, 0.5836], ["N", 0.1777, 0.2467, 0.5863], ["B", 0.5573, 0.3482, 0.6315], ["Si", 0.7662, 0.839, 0.5407], ["O", 0.8671, 0.6392, 0.9062], ["O", 0.8079, 0.411, 0.9122], ["O", 0.0434, 0.1846, 0.8345], ["N", 0.3925, 0.741, 0.5653], ["Si", 0.1186, 0.5015, 0.5156], ["O", 0.5692, 0.4371, 0.7726], ["O", 0.332, 0.7547, 0.8246], ["Si", 0.1346, 0.5895, 0.7091], ["N", 0.8558, 0.9088, 0.4298], ["O", 0.8895, 0.7943, 0.8325], ["B", 0.2241, 0.3663, 0.7093], ["O", 0.5215, 0.4389, 0.8389], ["O", 0.2425, 0.656, 0.6876], ["O", 0.2482, 0.993, 0.4861], ["Si", 0.5136, 0.1485, 0.829], ["B", 0.5275, 0.1729, 0.9107], ["N", 0.399, 0.3854, 0.9767], ["B", 0.1623, 0.1971, 0.9487], ["B", 0.232, 0.8117, 0.811], ["B", 0.8842, 0.6627, 0.6965], ["N", 0.1272, 0.4365, 0.6985], ["N", 0.5125, 0.6806, 0.9412], ["Si", 0.5398, 0.7998, 0.7271], ["N", 0.8782, 0.1129, 0.5857], ["O", 0.4825, 0.8907, 0.758], ["O", 0.3672, 0.1445, 0.5986], ["N", 0.374, 0.8895, 0.4247], ["N", 0.237, 0.9184, 0.7862], ["O", 0.3373, 0.9766, 0.8949], ["Si", 0.1705, 0.4321, 0.9308], ["O", 0.0313, 0.7568, 0.8946], ["N", 0.8886, 0.9636, 0.7215], ["B", 0.3754, 0.3055, 0.715], ["O", 0.3439, 0.7737, 0.4937], ["O", 0.8698, 0.5576, 0.588], ["O", 0.8603, 0.191, 0.7039], ["N", 0.8169, 0.9885, 0.6537], ["B", 0.1506, 0.2583, 0.5451], ["O", 0.806, 0.9373, 0.5081], ["B", 0.4038, 0.4045, 0.9345], ["B", 0.8649, 0.7414, 0.7976], ["B", 0.3435, 0.6485, 0.8455], ["Si", 0.5374, 0.7003, 0.5544], ["Si", 0.7909, 0.8872, 0.6907], ["Si", 0.7632, 0.548, 0.9172], ["Si", 0.367, 0.0372, 0.6321], ["B", 0.7621, 0.1739, 0.4948], ["O", 0.6537, 0.8593, 0.7034], ["Si", 0.7304, 0.1462, 0.9464], ["O", 0.3542, 0.0739, 0.7415], ["O", 0.3235, 0.7615, 0.9145], ["O", 0.4019, 0.9053, 0.6201], ["O", 0.3354, 0.4215, 0.713], ["B", 0.958, 0.7039, 0.9208], ["O", 0.8502, 0.2215, 0.937], ["Si", 0.9379, 0.6516, 0.5606]]}, "structure_after_r2scan": {"lattice_angstrom": [[11.361, 0.0, 0.0], [0.0, 11.361, 0.0], [0.0, 0.0, 34.194]], "sites_fractional": [["Ge", 0.9782, 0.9988, 0.4143], ["Ge", 0.2845, 0.2823, 0.412], ["Ge", 0.9818, 0.4369, 0.4364], ["Ge", 0.26, 0.7858, 0.4002], ["Ge", 0.5179, 0.9323, 0.4211], ["Ge", 0.6724, 0.1783, 0.4123], ["Ge", 0.4445, 0.4503, 0.4149], ["Ge", 0.7956, 0.7773, 0.4046], ["Ge", 0.1144, 0.3754, 0.3782], ["Ge", 0.4026, 0.1417, 0.3753], ["Ge", 0.115, 0.8971, 0.366], ["Ge", 0.3647, 0.6131, 0.3744], ["Ge", 0.6203, 0.3745, 0.3791], ["Ge", 0.8563, 0.1268, 0.3728], ["Ge", 0.6261, 0.8494, 0.3677], ["Ge", 0.912, 0.6056, 0.3832], ["Ge", 0.9966, 0.2491, 0.3335], ["Ge", 0.264, 0.016, 0.3326], ["Ge", 0.9964, 0.7491, 0.3325], ["Ge", 0.2387, 0.4931, 0.3324], ["Ge", 0.5102, 0.2607, 0.3299], ["Ge", 0.7455, 0.9939, 0.3308], ["Ge", 0.4897, 0.7341, 0.3304], ["Ge", 0.7586, 0.5045, 0.3377], ["Ge", 0.125, 0.125, 0.2907], ["Ge", 0.375, 0.375, 0.2907], ["Ge", 0.125, 0.625, 0.2907], ["Ge", 0.375, 0.875, 0.2907], ["Ge", 0.625, 0.125, 0.2907], ["Ge", 0.875, 0.375, 0.2907], ["Ge", 0.625, 0.625, 0.2907], ["Ge", 0.875, 0.875, 0.2907], ["Ge", 0.0, 0.0, 0.2492], ["Ge", 0.25, 0.25, 0.2492], ["Ge", 0.0, 0.5, 0.2492], ["Ge", 0.25, 0.75, 0.2492], ["Ge", 0.5, 0.0, 0.2492], ["Ge", 0.75, 0.25, 0.2492], ["Ge", 0.5, 0.5, 0.2492], ["Ge", 0.75, 0.75, 0.2492], ["Ge", 0.125, 0.375, 0.2077], ["Ge", 0.375, 0.125, 0.2077], ["Ge", 0.125, 0.875, 0.2077], ["Ge", 0.375, 0.625, 0.2077], ["Ge", 0.625, 0.375, 0.2077], ["Ge", 0.875, 0.125, 0.2077], ["Ge", 0.625, 0.875, 0.2077], ["Ge", 0.875, 0.625, 0.2077], ["Ge", 0.0, 0.25, 0.1661], ["Ge", 0.25, 0.0, 0.1661], ["Ge", 0.0, 0.75, 0.1661], ["Ge", 0.25, 0.5, 0.1661], ["Ge", 0.5, 0.25, 0.1661], ["Ge", 0.75, 0.0, 0.1661], ["Ge", 0.5, 0.75, 0.1661], ["Ge", 0.75, 0.5, 0.1661], ["Ge", 0.125, 0.125, 0.1246], ["Ge", 0.375, 0.375, 0.1246], ["Ge", 0.125, 0.625, 0.1246], ["Ge", 0.375, 0.875, 0.1246], ["Ge", 0.625, 0.125, 0.1246], ["Ge", 0.875, 0.375, 0.1246], ["Ge", 0.625, 0.625, 0.1246], ["Ge", 0.875, 0.875, 0.1246], ["Ge", 0.9951, 0.0085, 0.0843], ["Ge", 0.2564, 0.2422, 0.0832], ["Ge", 0.0026, 0.5031, 0.085], ["Ge", 0.2473, 0.752, 0.083], ["Ge", 0.5025, 0.9964, 0.0802], ["Ge", 0.7493, 0.25, 0.0813], ["Ge", 0.4985, 0.5075, 0.0821], ["Ge", 0.7435, 0.7497, 0.0839], ["Ge", 0.1351, 0.3799, 0.0473], ["Ge", 0.3799, 0.1222, 0.0378], ["Ge", 0.111, 0.8731, 0.0449], ["Ge", 0.3806, 0.6412, 0.0395], ["Ge", 0.6219, 0.3787, 0.0414], ["Ge", 0.8857, 0.1363, 0.0383], ["Ge", 0.629, 0.8698, 0.0369], ["Ge", 0.8763, 0.6301, 0.0459], ["Ge", 0.001, 0.2983, 0.9993], ["Ge", 0.218, 0.01, 0.0044], ["Ge", 0.9502, 0.7882, 0.0044], ["Ge", 0.2834, 0.4794, 0.0058], ["Ge", 0.5012, 0.2543, 0.9943], ["Ge", 0.8016, 0.9611, 0.004], ["Ge", 0.4919, 0.7682, 0.9869], ["Ge", 0.773, 0.491, 0.0047], ["B", 0.8808, 0.0095, 0.7632], ["Si", 0.8583, 0.9766, 0.6108], ["O", 0.5613, 0.6944, 0.4664], ["O", 0.402, 0.7503, 0.7085], ["Si", 0.052, 0.637, 0.7971], ["O", 0.4209, 0.9019, 0.9691], ["B", 0.0629, 0.8184, 0.6073], ["N", 0.1939, 0.0565, 0.6345], ["N", 0.2366, 0.241, 0.7182], ["O", 0.5802, 0.6638, 0.5969], ["O", 0.1988, 0.9247, 0.9613], ["B", 0.229, 0.1269, 0.7352], ["B", 0.0968, 0.3573, 0.5921], ["Si", 0.9669, 0.0532, 0.8335], ["O", 0.2218, 0.1345, 0.8524], ["O", 0.1815, 0.5262, 0.9684], ["O", 0.1312, 0.1728, 0.5198], ["N", 0.7989, 0.2095, 0.529], ["Si", 0.3291, 0.6625, 0.5279], ["O", 0.4971, 0.4245, 0.9192], ["O", 0.7618, 0.0058, 0.9557], ["O", 0.6378, 0.1538, 0.9109], ["N", 0.9753, 0.6011, 0.6917], ["N", 0.7592, 0.6175, 0.7232], ["B", 0.0725, 0.022, 0.6399], ["N", 0.4676, 0.6019, 0.5222], ["N", 0.0984, 0.756, 0.8237], ["N", 0.3821, 0.6674, 0.6438], ["B", 0.4072, 0.6895, 0.9161], ["O", 0.1723, 0.3342, 0.8424], ["N", 0.0093, 0.9301, 0.6179], ["B", 0.3365, 0.685, 0.6833], ["O", 0.5753, 0.6837, 0.751], ["Si", 0.314, 0.8897, 0.9364], ["N", 0.6129, 0.9003, 0.4637], ["N", 0.7815, 0.086, 0.7754], ["Si", 0.1423, 0.4705, 0.8509], ["O", 0.8506, 0.4346, 0.658], ["Si", 0.5166, 0.5969, 0.6345], ["O", 0.1303, 0.6163, 0.7585], ["Si", 0.3581, 0.974, 0.7779], ["N", 0.5693, 0.2376, 0.6441], ["O", 0.8431, 0.7669, 0.6822], ["Si", 0.3218, 0.7727, 0.6127], ["Si", 0.8848, 0.0669, 0.6872], ["O", 0.2365, 0.1603, 0.9272], ["B", 0.5096, 0.3782, 0.8084], ["O", 0.4266, 0.0674, 0.6712], ["O", 0.6579, 0.1962, 0.9868], ["Si", 0.3076, 0.1112, 0.8893], ["N", 0.9851, 0.99, 0.7878], ["B", 0.2247, 0.1523, 0.6081], ["O", 0.0432, 0.0778, 0.4541], ["O", 0.2541, 0.554, 0.8405], ["O", 0.9963, 0.7325, 0.5896], ["O", 0.1797, 0.7906, 0.6149], ["O", 0.8246, 0.7201, 0.5368], ["Si", 0.9993, 0.8172, 0.8553], ["O", 0.9964, 0.5863, 0.5292], ["N", 0.8797, 0.3919, 0.9807], ["B", 0.1398, 0.2188, 0.844], ["B", 0.8252, 0.2113, 0.5698], ["O", 0.9623, 0.7007, 0.9621], ["Si", 0.8785, 0.4269, 0.6105], ["O", 0.1669, 0.7986, 0.4439], ["O", 0.1267, 0.0701, 0.7457], ["N", 0.5289, 0.0926, 0.4086], ["O", 0.0224, 0.9568, 0.8632], ["O", 0.2924, 0.3987, 0.9173], ["O", 0.0959, 0.4838, 0.8959], ["B", 0.745, 0.0945, 0.816], ["O", 0.9212, 0.6678, 0.7822], ["O", 0.47, 0.2647, 0.8059], ["O", 0.2227, 0.5719, 0.5255], ["N", 0.0941, 0.3785, 0.5483], ["Si", 0.9907, 0.4617, 0.6694], ["O", 0.7132, 0.5689, 0.9643], ["O", 0.8186, 0.3191, 0.589], ["B", 0.6973, 0.6821, 0.7531], ["Si", 0.7288, 0.172, 0.7374], ["Si", 0.2707, 0.8683, 0.468], ["N", 0.5064, 0.4536, 0.6252], ["N", 0.0297, 0.4203, 0.6209], ["O", 0.7383, 0.7523, 0.7834], ["O", 0.6132, 0.6151, 0.6696], ["O", 0.689, 0.2972, 0.7547], ["Si", 0.516, 0.5137, 0.8816], ["B", 0.1111, 0.9848, 0.7741], ["O", 0.4172, 0.0387, 0.8151], ["O", 0.6485, 0.5642, 0.8871], ["B", 0.6634, 0.558, 0.7006], ["N", 0.0951, 0.305, 0.9533], ["N", 0.734, 0.1194, 0.4609], ["Si", 0.162, 0.1127, 0.4786], ["O", 0.6217, 0.1128, 0.7126], ["O", 0.6337, 0.1205, 0.8276], ["O", 0.492, 0.4954, 0.4618], ["O", 0.0098, 0.0914, 0.6658], ["B", 0.6198, 0.3927, 0.7469], ["N", 0.417, 0.6284, 0.8792], ["N", 0.6073, 0.7975, 0.5298], ["O", 0.1301, 0.1317, 0.9876], ["O", 0.4608, 0.1902, 0.9478], ["Si", 0.7476, 0.967, 0.4671], ["N", 0.4462, 0.1635, 0.8791], ["Si", 0.5207, 0.1681, 0.6844], ["B", 0.5902, 0.7955, 0.4874], ["B", 0.8382, 0.3398, 0.9441], ["O", 0.0948, 0.4662, 0.472], ["O", 0.8287, 0.0709, 0.8439], ["B", 0.5098, 0.5949, 0.4831], ["O", 0.6242, 0.451, 0.7121], ["O", 0.0392, 0.5169, 0.8225], ["O", 0.4597, 0.2645, 0.714], ["O", 0.2445, 0.205, 0.4552], ["O", 0.7761, 0.8858, 0.5857], ["N", 0.1556, 0.2423, 0.5897], ["B", 0.5363, 0.3458, 0.6343], ["Si", 0.7492, 0.8386, 0.5425], ["O", 0.8587, 0.6284, 0.9066], ["O", 0.789, 0.406, 0.9157], ["O", 0.0276, 0.1832, 0.8366], ["N", 0.3726, 0.7363, 0.5683], ["Si", 0.1014, 0.4976, 0.5188], ["O", 0.5503, 0.4358, 0.7761], ["O", 0.3121, 0.7548, 0.8294], ["Si", 0.1135, 0.5869, 0.7125], ["N", 0.8458, 0.9082, 0.4321], ["O", 0.8689, 0.792, 0.8363], ["B", 0.1997, 0.363, 0.7122], ["O", 0.5051, 0.4375, 0.8426], ["O", 0.2226, 0.6537, 0.6916], ["O", 0.2328, 0.9907, 0.488], ["Si", 0.4953, 0.1466, 0.8315], ["B", 0.519, 0.171, 0.9132], ["N", 0.3923, 0.3833, 0.981], ["B", 0.1575, 0.1957, 0.9538], ["B", 0.2115, 0.8098, 0.8145], ["B", 0.8621, 0.6612, 0.6999], ["N", 0.1039, 0.434, 0.7015], ["N", 0.491, 0.6709, 0.9469], ["Si", 0.5186, 0.799, 0.7305], ["N", 0.8604, 0.1093, 0.5889], ["O", 0.4609, 0.8893, 0.7615], ["O", 0.3461, 0.139, 0.6013], ["N", 0.3648, 0.8875, 0.428], ["N", 0.2161, 0.9165, 0.7899], ["O", 0.3263, 0.9724, 0.8984], ["Si", 0.1606, 0.4292, 0.934], ["O", 0.0115, 0.7644, 0.8989], ["N", 0.868, 0.9631, 0.7239], ["B", 0.3502, 0.3028, 0.7183], ["O", 0.3195, 0.7703, 0.4968], ["O", 0.8485, 0.5495, 0.5882], ["O", 0.8378, 0.1893, 0.7061], ["N", 0.7954, 0.9863, 0.6562], ["B", 0.1336, 0.2565, 0.548], ["O", 0.7941, 0.9355, 0.5103], ["B", 0.3949, 0.4003, 0.9383], ["B", 0.8437, 0.7385, 0.8013], ["B", 0.3253, 0.6481, 0.8493], ["Si", 0.5186, 0.7022, 0.5567], ["Si", 0.7694, 0.886, 0.6936], ["Si", 0.7503, 0.5448, 0.9189], ["Si", 0.3443, 0.0319, 0.6345], ["B", 0.7656, 0.1745, 0.4956], ["O", 0.6323, 0.8594, 0.707], ["Si", 0.7236, 0.1424, 0.9482], ["O", 0.3326, 0.0731, 0.745], ["O", 0.3057, 0.7571, 0.9205], ["O", 0.3808, 0.8996, 0.6237], ["O", 0.3108, 0.4186, 0.7183], ["B", 0.9434, 0.6983, 0.9226], ["O", 0.843, 0.2189, 0.9402], ["Si", 0.9182, 0.6473, 0.5627]]}, "definitions": "The barrier for holes is the channel's valence edge less the insulator's, and that for electrons is the insulator's conduction edge less the channel's. By our own rule, the glass's valence edge passes over one filled level for every 20 anions, which in oxides usually puts it 0.2 to 0.7 eV under the highest, and with nitrogen can put it further. Its conduction edge passes over up to as many empty levels that are spread over fewer than ten atoms.", "notes_on_the_results": {"why_null": "Most of this design's stacks have no gap, so charge can cross their interfaces and pin the line-up. The mean barriers are left null, as are those of each stack with no gap."}, "run_times": ["r²SCAN and HSE06 on the channel's crystal in our DFT code (8 atoms): 44 s on 16 vCPUs (Intel Xeon).", "melt, quench and vibrations of the glass with PET-MAD, 6 runs (126 atoms): 2,983 to 3,091 s each on 4 vCPUs (AMD EPYC).", "r²SCAN relaxation of the glass in our DFT code, 6 runs (126 atoms): 103 to 476 s each on 16 vCPUs (AMD EPYC).", "levels of the glass in our DFT code, once with HSE06 and twice with dielectric-dependent PBE0, 6 runs (126 atoms): 282 to 423 s each on 16 vCPUs (AMD EPYC, Intel Xeon).", "melt and quench of the insulator on the channel with PET-MAD, 10 runs (263 atoms): 707 to 1,778 s each on 16 vCPUs (AMD EPYC, Intel Xeon).", "r²SCAN relaxation of the stack in our DFT code, 10 runs (263 atoms): 306 to 1,184 s each on 16 vCPUs (AMD EPYC, Intel Xeon)."]}